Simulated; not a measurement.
{"formula": "NaV5Te8", "space_group": "Cm", "property": "Bader charges", "method": {"name": "r²SCAN+rVV10, with Bader's analysis of the density", "program": "our DFT code", "known_error": "In our tests on over 100 crystals, our DFT code's and VASP's mean charges of an element differed by 0.01 e in the median, and by about 0.3 e at most, in perchlorates, where our DFT code's match a calculation with all the electrons."}, "notes": ["Sites are numbered by element in the order of the structure's list, and are given only where an element's atoms differ by 0.05 e or more.", "A Bader charge is not an oxidation state: in a salt it's usually smaller, and in an alloy it also counts how the atoms share the space.", "Our own script averages the atoms' charges, and gives any maximum of the density on a bond between two like atoms of a non-metal or metalloid to those atoms.", "The values leave out spin–orbit coupling.", "The remaining notes are on the crystal's structure and ground state.", "r²SCAN+rVV10 can choose the wrong magnetic order, or give one to a crystal that really has none."], "caution": "The crystal's structure or ground state is in some doubt; see the notes after the results.", "structure": {"cell": {"a": 20.561, "b": 3.939, "c": 9.322, "beta": 106.99}, "sites": [["Na", "2a", 0, 0, 0], ["V", "2a", 0.1331, 0, 0.4754], ["V", "2a", 0.1809, 0, 0.8335], ["V", "2a", 0.4617, 0, 0.4986], ["V", "2a", 0.7588, 0, 0.1387], ["V", "2a", 0.8287, 0, 0.5159], ["Te", "2a", 0.0476, 0, 0.6455], ["Te", "2a", 0.2383, 0, 0.3385], ["Te", "2a", 0.3088, 0, 0.9988], ["Te", "2a", 0.397, 0, 0.7086], ["Te", "2a", 0.5513, 0, 0.3075], ["Te", "2a", 0.6313, 0, 0.9814], ["Te", "2a", 0.7184, 0, 0.6536], ["Te", "2a", 0.8975, 0, 0.3128]], "relaxed_in": "r²SCAN+rVV10", "starting_structure": "a calculated one from the Alexandria database"}, "values": {"mean_charges_e": {"Na": 0.88, "V": 1.14, "Te": -0.82}, "charges_of_unlike_sites_e": {"Te1": -0.8, "Te2": -0.88, "Te3": -0.69, "Te4": -0.89, "Te5": -0.87, "Te6": -0.83, "Te7": -0.85, "Te8": -0.79}, "mean_basin_volumes_Å3": {"Na": 11.8, "V": 12.1, "Te": 36.1}}, "ground_state": {"method": "r²SCAN+rVV10", "program": "our DFT code", "energy_above_hull_meV_per_atom": 43, "magnetic_order": "antiferromagnetic"}, "notes_on_the_results": {"notes": ["The remaining notes are on the crystal's structure and ground state.", "Calculated moments can open a gap as narrow as this crystal's in one that is really a metal, as r²SCAN's do in TaSe₂, though a real gap may also be wider."]}, "run_times": {"this_property": ["Our DFT code, r²SCAN+rVV10 single point with Bader charges (28 atoms, 180 k-points, spin-polarised): 7.3 min on 16 vCPUs (Intel Xeon)."]}}